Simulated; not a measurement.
{"formula": "AgMo6S8", "space_group": "R-3", "property": "plasma frequency and Fermi velocity", "method": {"name": "r²SCAN", "program": "The DFT code and BoltzTraP2 26.3.1", "known_error": "In our tests on 28 metals, its plasma frequencies missed the measured ones by 13% in the median and were mostly too high, most of all in the magnets Fe and FeSn, at 1.7 and 2.6 times the measured."}, "notes": ["BoltzTraP2 interpolated the bands from 148 irreducible k-points. The sums over the Fermi surface are at 300 K, without spin–orbit coupling. The plasma frequency is Drude's, unscreened. All electrons are taken to have one mean free path λ, which isn't calculated. Correlations that make electrons heavier are left out."], "values": {"plasma_frequency_eV": 1.72, "rms_fermi_velocity_1e5_m_per_s": 2.03, "resistivity_times_mean_free_path_1e-16_ohm_m2": 35.9, "lowest_plasma_frequency_eV": 1.6, "highest_plasma_frequency_eV": 1.94, "resistivity_times_mean_free_path_along_best_axis_1e-16_ohm_m2": 29.7, "resistivity_times_mean_free_path_along_worst_axis_1e-16_ohm_m2": 40.1}, "structure": {"cell": {"a": 9.369, "c": 10.827}, "sites": [["Ag", "3a", 0, 0, 0], ["Mo", "18f", 0.0136, 0.1728, 0.3929], ["S", "6c", 0, 0, 0.2223], ["S", "18f", 0.0192, 0.3821, 0.2514]], "relaxed_in": "r²SCAN", "starting_structure": "a calculated one from the Materials Project"}, "ground_state": {"method": "r²SCAN", "program": "dft", "energy_above_hull_meV_per_atom": 31, "magnetic_order": "none"}, "notes_on_the_results": {"notes": ["The plasma frequency is 1.60 eV in the ab plane and 1.94 along c, with a root mean square of 1.72.", "The resistivity times λ is 40.1 × 10⁻¹⁶ Ω m² in the ab plane and 29.7 along c, with a harmonic mean of 35.9."]}, "run_times": {"this_property": ["r²SCAN single point with band energies, 3 runs (15 atoms, 196 k-points): from 18 s (bands at 46 k-points) to 43 s (bands at 320 k-points) on 16 vCPUs, summing to 90 s.", "BoltzTraP2, band interpolation and Boltzmann transport, 2 runs (15 atoms, 5 bands): 2 s (46 irreducible k-points) and 3 s (148 irreducible k-points) on 4 vCPUs (Intel Xeon).", "Together these used 24 vCPU-minutes."]}}